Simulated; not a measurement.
{"material": "amorphous BeO on InP", "family": "amorphous insulators on silicon, germanium and other cubic channels", "design": {"channel": "InP", "host": "Be", "guest": null, "share": 0.5, "nitrogen": 0}, "what": "one periodic stack of amorphous BeO and InP(001), with two interfaces", "formula": "Be105In48O117P40", "method": "A stack is periodic, with two abrupt interfaces on InP(001), and has no native oxide, interlayer, hydrogen or fixed charge. Both of the channel's faces end in In. The insulator has just enough extra anions to take the electrons of the faces' cut bonds. The insulator was melted and quenched between the faces by the learned potential PET-MAD, with every mass set to 25 u, under restraints that keep the channel whole, its back bonds free of anions, the anions apart and the film unpolarised. Then r²SCAN relaxed it for up to about eight steps at one k-point, with the channel's inner planes held, and lined up the two sides by the potentials at their atoms. The insulator's edges are medians over 6 cells of the glass alone, which PET-MAD quenched and r²SCAN relaxed. They are from PBE0 with 1/ε∞ of exact exchange, in one snapshot of PET-MAD's zero-point and 300 K vibrations. The channel's edges are HSE06's at r²SCAN's lattice, with the valence edge raised as spin–orbit coupling raises r²SCAN's. The code is our DFT code, but for the channel's lattice and spin–orbit shift and the glass's ε∞, which are VASP's.", "check_against_measurements": {"summary": "This method failed its check, against internal photoemission from one group on 12 channels and photoemission from seven groups on silicon. Between channels, a change in the insulator's conduction edge over the channel's valence edge was 0.68 eV off (root mean square), where 0.5 was allowed and predicting no change gives 0.70. A change of insulator was 0.69 eV off for electrons, against 0.64, and 0.87 for holes, against 0.92. Without silica, both were about twice as far off as predicting no change. Against internal photoemission, the conduction edges of insulators other than silica lay 0.5 eV too low on silicon, on average, and 0.5 eV too high on germanium. Barriers for holes were 0.7 eV too high on average, and Al₂O₃'s and HfO₂'s on silicon 0.9 to 2.3 eV too high. Nine of the alloy channels weren't compared, SiGe among them. The channel's gap, which the barrier for electrons subtracts, is unchecked, as are the density, the permittivity and the bonds.", "properties": {}}, "caveats": ["The potential feels no long-range field, and it sets where the ions near the interface end up, and so the interface's dipole. Melting eight pairs again in r²SCAN moved their mean barriers by up to 0.7 eV, and the standard errors leave that out.", "A stack has a gap if r²SCAN gives it over 0.3 eV at its one k-point. The others are averaged in, and the mean is unsound if they are the majority.", "By our own rule, a cell is partly crystallised if its cations' strongest Bragg peak is over half a perfect crystal's. Glassy ones have 0.15 to 0.4 of it, and some lie between.", "The hybrid's gaps of these glasses can miss those of real films by about 2 eV either way. Silica's is 9.9 eV against a measured 8.9 (Afanas'ev and Stesmans, 2000)."], "this_stack": {"electron_barrier_ev": 4.084, "hole_barrier_ev": 2.922, "r2scan_gap_at_one_k_point_ev": 1.842}, "mean_of_all_stacks": {"electron_barrier_ev": 4.025, "hole_barrier_ev": 2.981, "percent_with_a_gap": 100.0}, "partly_crystallised": false, "strongest_bragg_peak_of_the_cations": 0.143, "mean_atom_of_the_channel_faces": {"bonds_to_insulator_anions": 2.312, "bonds_to_insulator_cations": 0.438, "bonds_along_the_face": 0.0, "share_with_under_four_bonds": 0.0}, "largest_force_left_ev_angstrom": 0.04, "quench_ps": 15.3, "structure_from_learned_potential": {"lattice_angstrom": [[11.81, 0.0, 0.0], [0.0, 11.81, 0.0], [0.0, 0.0, 31.223]], "sites_fractional": [["In", 0.9905, 0.0392, 0.472], ["In", 0.2853, 0.2629, 0.4741], ["In", 0.0046, 0.4955, 0.4577], ["In", 0.2164, 0.7303, 0.4761], ["In", 0.5358, 0.9804, 0.4763], ["In", 0.7229, 0.223, 0.4615], ["In", 0.5169, 0.5133, 0.4777], ["In", 0.7544, 0.7467, 0.4695], ["P", 0.1419, 0.3644, 0.4229], ["P", 0.3887, 0.1138, 0.4308], ["P", 0.1195, 0.8873, 0.4319], ["P", 0.3711, 0.627, 0.4319], ["P", 0.6133, 0.3754, 0.422], ["P", 0.8724, 0.1303, 0.4159], ["P", 0.6277, 0.8636, 0.4186], ["P", 0.8714, 0.622, 0.419], ["In", 0.0058, 0.2544, 0.3752], ["In", 0.2518, 0.0013, 0.3812], ["In", 0.0037, 0.7575, 0.3785], ["In", 0.256, 0.5032, 0.3783], ["In", 0.4935, 0.2442, 0.3773], ["In", 0.7475, 0.9962, 0.3749], ["In", 0.4916, 0.743, 0.3777], ["In", 0.7434, 0.4931, 0.3758], ["P", 0.125, 0.125, 0.331], ["P", 0.375, 0.375, 0.331], ["P", 0.125, 0.625, 0.331], ["P", 0.375, 0.875, 0.331], ["P", 0.625, 0.125, 0.331], ["P", 0.875, 0.375, 0.331], ["P", 0.625, 0.625, 0.331], ["P", 0.875, 0.875, 0.331], ["In", 0.0, 0.0, 0.2837], ["In", 0.25, 0.25, 0.2837], ["In", 0.0, 0.5, 0.2837], ["In", 0.25, 0.75, 0.2837], ["In", 0.5, 0.0, 0.2837], ["In", 0.75, 0.25, 0.2837], ["In", 0.5, 0.5, 0.2837], ["In", 0.75, 0.75, 0.2837], ["P", 0.125, 0.375, 0.2364], ["P", 0.375, 0.125, 0.2364], ["P", 0.125, 0.875, 0.2364], ["P", 0.375, 0.625, 0.2364], ["P", 0.625, 0.375, 0.2364], ["P", 0.875, 0.125, 0.2364], ["P", 0.625, 0.875, 0.2364], ["P", 0.875, 0.625, 0.2364], ["In", 0.0, 0.25, 0.1891], ["In", 0.25, 0.0, 0.1891], ["In", 0.0, 0.75, 0.1891], ["In", 0.25, 0.5, 0.1891], ["In", 0.5, 0.25, 0.1891], ["In", 0.75, 0.0, 0.1891], ["In", 0.5, 0.75, 0.1891], ["In", 0.75, 0.5, 0.1891], ["P", 0.125, 0.125, 0.1418], ["P", 0.375, 0.375, 0.1418], ["P", 0.125, 0.625, 0.1418], ["P", 0.375, 0.875, 0.1418], ["P", 0.625, 0.125, 0.1418], ["P", 0.875, 0.375, 0.1418], ["P", 0.625, 0.625, 0.1418], ["P", 0.875, 0.875, 0.1418], ["In", 0.0007, 0.0028, 0.0944], ["In", 0.2476, 0.2534, 0.0944], ["In", 0.0086, 0.4905, 0.0945], ["In", 0.2542, 0.7495, 0.0945], ["In", 0.5067, 0.9968, 0.0962], ["In", 0.7545, 0.2466, 0.0921], ["In", 0.5038, 0.4995, 0.0936], ["In", 0.7515, 0.7462, 0.0957], ["P", 0.1409, 0.3826, 0.0436], ["P", 0.3828, 0.1278, 0.0508], ["P", 0.1402, 0.8907, 0.0482], ["P", 0.3832, 0.6323, 0.0459], ["P", 0.6396, 0.3853, 0.0472], ["P", 0.8832, 0.1174, 0.0412], ["P", 0.6325, 0.8757, 0.0483], ["P", 0.8839, 0.6225, 0.0525], ["In", 0.0044, 0.2644, 0.9993], ["In", 0.2775, 0.0028, 0.9998], ["In", 0.0268, 0.7407, 0.0121], ["In", 0.2665, 0.52, 0.9919], ["In", 0.4939, 0.2688, 0.0085], ["In", 0.794, 0.948, 0.0003], ["In", 0.4854, 0.7777, 0.0005], ["In", 0.7744, 0.5124, 0.996], ["Be", 0.2933, 0.3795, 0.5496], ["O", 0.4942, 0.248, 0.6399], ["Be", 0.7674, 0.9684, 0.8914], ["O", 0.3701, 0.7907, 0.6839], ["Be", 0.2145, 0.038, 0.9009], ["O", 0.9657, 0.6775, 0.9162], ["Be", 0.966, 0.6962, 0.7511], ["Be", 0.3752, 0.9426, 0.9251], ["Be", 0.7349, 0.6451, 0.8155], ["O", 0.1577, 0.7906, 0.6152], ["Be", 0.902, 0.5293, 0.7196], ["O", 0.3892, 0.6965, 0.86], ["Be", 0.8694, 0.3556, 0.8565], ["O", 0.706, 0.5161, 0.8136], ["Be", 0.1705, 0.585, 0.7632], ["O", 0.4231, 0.5774, 0.7091], ["Be", 0.5058, 0.2908, 0.8642], ["Be", 0.426, 0.6717, 0.6737], ["O", 0.2017, 0.1585, 0.8752], ["Be", 0.3453, 0.5248, 0.8205], ["Be", 0.1089, 0.7817, 0.8082], ["O", 0.6786, 0.6998, 0.5782], ["O", 0.8248, 0.7185, 0.8433], ["O", 0.9802, 0.2693, 0.7433], ["O", 0.2204, 0.4977, 0.556], ["O", 0.0013, 0.5805, 0.5647], ["Be", 0.4702, 0.9001, 0.5612], ["O", 0.9549, 0.6505, 0.7012], ["Be", 0.5926, 0.231, 0.6047], ["O", 0.4769, 0.9786, 0.8265], ["O", 0.9099, 0.3845, 0.598], ["Be", 0.5873, 0.4593, 0.8185], ["O", 0.8747, 0.6772, 0.6214], ["Be", 0.9857, 0.6195, 0.6116], ["O", 0.2934, 0.9242, 0.8829], ["Be", 0.8523, 0.2213, 0.7549], ["Be", 0.2411, 0.4489, 0.8994], ["Be", 0.63, 0.4063, 0.6511], ["O", 0.6941, 0.4204, 0.9427], ["O", 0.0296, 0.8048, 0.542], ["O", 0.5615, 0.1833, 0.9497], ["O", 0.0589, 0.2592, 0.9362], ["Be", 0.4134, 0.851, 0.7269], ["O", 0.0094, 0.4453, 0.6994], ["Be", 0.9338, 0.6609, 0.8682], ["Be", 0.9709, 0.2812, 0.6159], ["O", 0.8471, 0.6932, 0.5247], ["O", 0.5025, 0.981, 0.9116], ["Be", 0.2908, 0.5057, 0.5984], ["O", 0.8939, 0.5609, 0.7696], ["Be", 0.1049, 0.2042, 0.7508], ["Be", 0.4954, 0.6187, 0.8624], ["Be", 0.5306, 0.0836, 0.8023], ["O", 0.0198, 0.5913, 0.8423], ["Be", 0.6195, 0.6487, 0.6192], ["Be", 0.4672, 0.4341, 0.712], ["Be", 0.7857, 0.9426, 0.6805], ["O", 0.0583, 0.2064, 0.5923], ["Be", 0.5588, 0.7774, 0.7686], ["Be", 0.1905, 0.6712, 0.6329], ["Be", 0.3038, 0.5238, 0.6831], ["O", 0.7435, 0.9702, 0.7284], ["Be", 0.9811, 0.6825, 0.5305], ["O", 0.6044, 0.4047, 0.5187], ["Be", 0.0096, 0.9291, 0.8836], ["O", 0.6555, 0.8784, 0.8747], ["Be", 0.4002, 0.407, 0.9301], ["Be", 0.6886, 0.103, 0.7373], ["O", 0.9981, 0.4143, 0.5188], ["Be", 0.9703, 0.3218, 0.6976], ["Be", 0.4842, 0.1723, 0.6784], ["O", 0.3604, 0.3949, 0.5942], ["O", 0.4122, 0.3704, 0.7523], ["O", 0.0297, 0.9822, 0.6152], ["Be", 0.893, 0.8503, 0.8413], ["O", 0.5334, 0.3729, 0.9018], ["Be", 0.4016, 0.3391, 0.635], ["O", 0.9288, 0.396, 0.8149], ["Be", 0.2393, 0.8015, 0.8694], ["O", 0.588, 0.5992, 0.8975], ["O", 0.1861, 0.6906, 0.8935], ["O", 0.1119, 0.4849, 0.9105], ["O", 0.5871, 0.7858, 0.9471], ["O", 0.0887, 0.5949, 0.6387], ["O", 0.1665, 0.0872, 0.7356], ["Be", 0.7467, 0.9703, 0.5118], ["O", 0.6468, 0.7403, 0.8013], ["Be", 0.7296, 0.3969, 0.5269], ["O", 0.2524, 0.5134, 0.8543], ["O", 0.4792, 0.0096, 0.5376], ["Be", 0.0906, 0.6347, 0.9288], ["O", 0.6863, 0.3283, 0.6164], ["Be", 0.4298, 0.09, 0.7351], ["Be", 0.714, 0.8219, 0.8334], ["Be", 0.1042, 0.5274, 0.5382], ["O", 0.7097, 0.9939, 0.9425], ["O", 0.2367, 0.8022, 0.8193], ["O", 0.5614, 0.8406, 0.7234], ["O", 0.6378, 0.6377, 0.5034], ["O", 0.1909, 0.2952, 0.722], ["Be", 0.4271, 0.8193, 0.6407], ["O", 0.5915, 0.3933, 0.6998], ["O", 0.7828, 0.4904, 0.5554], ["O", 0.1903, 0.542, 0.7112], ["Be", 0.1385, 0.0196, 0.6943], ["Be", 0.8209, 0.901, 0.7617], ["Be", 0.8207, 0.351, 0.9374], ["O", 0.9016, 0.3937, 0.901], ["Be", 0.9183, 0.8743, 0.5462], ["O", 0.3065, 0.3395, 0.9055], ["O", 0.6588, 0.119, 0.7892], ["O", 0.529, 0.23, 0.5571], ["O", 0.9495, 0.1741, 0.87], ["O", 0.4377, 0.1843, 0.8769], ["Be", 0.4631, 0.1142, 0.9195], ["O", 0.8758, 0.9481, 0.5076], ["O", 0.8777, 0.3748, 0.9825], ["Be", 0.0983, 0.8873, 0.6392], ["Be", 0.0251, 0.3826, 0.9165], ["Be", 0.6486, 0.6806, 0.9297], ["O", 0.8972, 0.8221, 0.9769], ["O", 0.1285, 0.6338, 0.9769], ["Be", 0.9789, 0.8594, 0.7058], ["O", 0.2484, 0.7638, 0.5398], ["O", 0.7771, 0.1819, 0.7146], ["O", 0.5592, 0.3229, 0.8174], ["O", 0.8117, 0.3067, 0.5086], ["Be", 0.0637, 0.5665, 0.6854], ["Be", 0.8688, 0.7242, 0.9441], ["O", 0.3212, 0.0738, 0.9379], ["O", 0.8406, 0.8787, 0.5861], ["Be", 0.2606, 0.0209, 0.7621], ["Be", 0.6904, 0.0166, 0.6283], ["O", 0.6211, 0.0903, 0.6008], ["Be", 0.7699, 0.0595, 0.8155], ["Be", 0.1054, 0.2199, 0.5467], ["O", 0.3597, 0.3984, 0.6776], ["O", 0.0276, 0.8516, 0.8391], ["O", 0.449, 0.1592, 0.7778], ["O", 0.8814, 0.9082, 0.8878], ["O", 0.2217, 0.2674, 0.5351], ["Be", 0.8063, 0.1858, 0.8782], ["Be", 0.9927, 0.5192, 0.8022], ["Be", 0.8379, 0.1607, 0.6721], ["O", 0.6584, 0.9126, 0.6589], ["O", 0.7867, 0.4807, 0.7019], ["Be", 0.3389, 0.7248, 0.8108], ["Be", 0.6141, 0.9552, 0.7062], ["Be", 0.6044, 0.7521, 0.5349], ["O", 0.7941, 0.9164, 0.8097], ["Be", 0.5447, 0.1037, 0.561], ["Be", 0.362, 0.7761, 0.5614], ["O", 0.0847, 0.016, 0.9083], ["Be", 0.7091, 0.3897, 0.7233], ["O", 0.0892, 0.6915, 0.7708], ["Be", 0.9414, 0.2938, 0.5127], ["O", 0.0916, 0.2117, 0.8028], ["O", 0.6501, 0.5327, 0.6378], ["O", 0.8139, 0.0472, 0.6464], ["O", 0.4271, 0.7523, 0.77], ["O", 0.7425, 0.0762, 0.8651], ["O", 0.8879, 0.8613, 0.669], ["Be", 0.7806, 0.4066, 0.5998], ["Be", 0.3875, 0.6366, 0.7511], ["Be", 0.3034, 0.6236, 0.8899], ["O", 0.1686, 0.1071, 0.6591], ["Be", 0.3416, 0.972, 0.8362], ["O", 0.7603, 0.2872, 0.8488], ["Be", 0.0288, 0.342, 0.788], ["O", 0.3911, 0.8649, 0.5982], ["O", 0.5294, 0.722, 0.6452], ["O", 0.4778, 0.5245, 0.8275], ["O", 0.9364, 0.2416, 0.6612], ["O", 0.3646, 0.972, 0.7387], ["O", 0.3648, 0.1808, 0.702], ["Be", 0.9681, 0.1638, 0.8222], ["Be", 0.6343, 0.3006, 0.9302], ["Be", 0.2291, 0.1731, 0.6963], ["Be", 0.0529, 0.1552, 0.9022], ["Be", 0.6813, 0.1234, 0.9401], ["O", 0.6693, 0.8631, 0.5145], ["O", 0.4023, 0.3923, 0.98], ["Be", 0.9238, 0.4685, 0.5592], ["Be", 0.6122, 0.4777, 0.911], ["Be", 0.8123, 0.4528, 0.7906], ["O", 0.4754, 0.7813, 0.537], ["Be", 0.1418, 0.796, 0.5664], ["O", 0.9231, 0.8282, 0.7489], ["O", 0.5573, 0.0819, 0.7078], ["O", 0.0863, 0.6175, 0.4959], ["Be", 0.9019, 0.9451, 0.6242], ["O", 0.6811, 0.0756, 0.4934], ["O", 0.3356, 0.5363, 0.927], ["Be", 0.6263, 0.7849, 0.6782], ["O", 0.872, 0.1306, 0.7923], ["O", 0.3937, 0.3804, 0.5073], ["Be", 0.3297, 0.3131, 0.7183], ["Be", 0.8613, 0.7216, 0.6696], ["Be", 0.1301, 0.5652, 0.8659], ["Be", 0.5465, 0.9488, 0.8655], ["Be", 0.4709, 0.285, 0.7807], ["Be", 0.7402, 0.6148, 0.5418], ["O", 0.2979, 0.5989, 0.7832], ["O", 0.102, 0.4553, 0.7766], ["Be", 0.8032, 0.7529, 0.5907], ["O", 0.095, 0.9005, 0.6894], ["Be", 0.5032, 0.3326, 0.5327], ["O", 0.7612, 0.6487, 0.9508], ["O", 0.7287, 0.7016, 0.6831], ["O", 0.7545, 0.339, 0.7672], ["Be", 0.1857, 0.1401, 0.8274], ["Be", 0.0831, 0.1024, 0.6219], ["Be", 0.1291, 0.424, 0.7272], ["O", 0.3059, 0.5982, 0.6364], ["O", 0.3638, 0.8733, 0.9688], ["Be", 0.7215, 0.5725, 0.6772], ["Be", 0.3106, 0.2212, 0.89], ["Be", 0.6108, 0.9011, 0.9257], ["Be", 0.6912, 0.2665, 0.8071], ["O", 0.0204, 0.1878, 0.5082], ["O", 0.7569, 0.2244, 0.9277], ["O", 0.2546, 0.0412, 0.8097]]}, "structure_after_r2scan": {"lattice_angstrom": [[11.81, 0.0, 0.0], [0.0, 11.81, 0.0], [0.0, 0.0, 31.223]], "sites_fractional": [["In", 0.9822, 0.034, 0.474], ["In", 0.2764, 0.2638, 0.4762], ["In", 0.0027, 0.4918, 0.461], ["In", 0.2106, 0.7318, 0.4776], ["In", 0.5269, 0.9778, 0.4763], ["In", 0.7143, 0.2181, 0.4621], ["In", 0.5104, 0.5112, 0.4783], ["In", 0.748, 0.7452, 0.4723], ["P", 0.1389, 0.3648, 0.4235], ["P", 0.3833, 0.1151, 0.4323], ["P", 0.115, 0.8875, 0.4328], ["P", 0.3664, 0.6277, 0.4329], ["P", 0.6106, 0.3754, 0.4227], ["P", 0.8689, 0.1298, 0.4171], ["P", 0.6254, 0.8619, 0.4194], ["P", 0.8702, 0.6215, 0.4223], ["In", 0.0038, 0.2528, 0.3758], ["In", 0.2502, 0.0004, 0.3816], ["In", 0.001, 0.7547, 0.3794], ["In", 0.2545, 0.5026, 0.3787], ["In", 0.4913, 0.2429, 0.3778], ["In", 0.7456, 0.9947, 0.3754], ["In", 0.4896, 0.7413, 0.3781], ["In", 0.744, 0.4934, 0.3768], ["P", 0.125, 0.125, 0.331], ["P", 0.375, 0.375, 0.331], ["P", 0.125, 0.625, 0.331], ["P", 0.375, 0.875, 0.331], ["P", 0.625, 0.125, 0.331], ["P", 0.875, 0.375, 0.331], ["P", 0.625, 0.625, 0.331], ["P", 0.875, 0.875, 0.331], ["In", 0.0, 0.0, 0.2837], ["In", 0.25, 0.25, 0.2837], ["In", 0.0, 0.5, 0.2837], ["In", 0.25, 0.75, 0.2837], ["In", 0.5, 0.0, 0.2837], ["In", 0.75, 0.25, 0.2837], ["In", 0.5, 0.5, 0.2837], ["In", 0.75, 0.75, 0.2837], ["P", 0.125, 0.375, 0.2364], ["P", 0.375, 0.125, 0.2364], ["P", 0.125, 0.875, 0.2364], ["P", 0.375, 0.625, 0.2364], ["P", 0.625, 0.375, 0.2364], ["P", 0.875, 0.125, 0.2364], ["P", 0.625, 0.875, 0.2364], ["P", 0.875, 0.625, 0.2364], ["In", 0.0, 0.25, 0.1891], ["In", 0.25, 0.0, 0.1891], ["In", 0.0, 0.75, 0.1891], ["In", 0.25, 0.5, 0.1891], ["In", 0.5, 0.25, 0.1891], ["In", 0.75, 0.0, 0.1891], ["In", 0.5, 0.75, 0.1891], ["In", 0.75, 0.5, 0.1891], ["P", 0.125, 0.125, 0.1418], ["P", 0.375, 0.375, 0.1418], ["P", 0.125, 0.625, 0.1418], ["P", 0.375, 0.875, 0.1418], ["P", 0.625, 0.125, 0.1418], ["P", 0.875, 0.375, 0.1418], ["P", 0.625, 0.625, 0.1418], ["P", 0.875, 0.875, 0.1418], ["In", 0.9979, 0.0036, 0.0952], ["In", 0.2453, 0.2553, 0.0944], ["In", 0.0067, 0.4913, 0.0946], ["In", 0.2517, 0.7511, 0.0946], ["In", 0.5044, 0.9987, 0.0963], ["In", 0.7507, 0.2487, 0.0923], ["In", 0.5005, 0.5009, 0.0937], ["In", 0.7486, 0.748, 0.0959], ["P", 0.1342, 0.3808, 0.0428], ["P", 0.3773, 0.1269, 0.0515], ["P", 0.1336, 0.8896, 0.0488], ["P", 0.3733, 0.6274, 0.046], ["P", 0.6341, 0.3861, 0.0472], ["P", 0.8729, 0.1131, 0.0432], ["P", 0.6237, 0.8724, 0.0488], ["P", 0.8755, 0.6183, 0.0531], ["In", 0.9919, 0.2584, 0.0026], ["In", 0.2692, 0.0024, 0.0009], ["In", 0.0158, 0.7396, 0.0145], ["In", 0.2523, 0.5195, 0.9912], ["In", 0.4863, 0.2693, 0.0091], ["In", 0.7831, 0.9453, 0.0012], ["In", 0.4739, 0.7742, 0.0018], ["In", 0.7669, 0.5094, 0.9953], ["Be", 0.2862, 0.3821, 0.551], ["O", 0.4814, 0.2431, 0.6416], ["Be", 0.7516, 0.9606, 0.8922], ["O", 0.3492, 0.7838, 0.6845], ["Be", 0.2019, 0.0318, 0.9012], ["O", 0.9582, 0.6876, 0.9161], ["Be", 0.9472, 0.6869, 0.7527], ["Be", 0.3648, 0.9396, 0.9263], ["Be", 0.7175, 0.6379, 0.8167], ["O", 0.1466, 0.7856, 0.6174], ["Be", 0.882, 0.5222, 0.7202], ["O", 0.3722, 0.6905, 0.8607], ["Be", 0.8467, 0.3507, 0.8576], ["O", 0.6869, 0.5088, 0.8153], ["Be", 0.1533, 0.5773, 0.7652], ["O", 0.4059, 0.5697, 0.7103], ["Be", 0.4912, 0.2848, 0.8652], ["Be", 0.4008, 0.6621, 0.6723], ["O", 0.1931, 0.1506, 0.8763], ["Be", 0.326, 0.5207, 0.8225], ["Be", 0.0929, 0.772, 0.8101], ["O", 0.6641, 0.6924, 0.58], ["O", 0.8083, 0.7109, 0.8447], ["O", 0.963, 0.2601, 0.7449], ["O", 0.2191, 0.5052, 0.5591], ["O", 0.9941, 0.574, 0.5662], ["Be", 0.4615, 0.8998, 0.563], ["O", 0.9374, 0.6423, 0.7024], ["Be", 0.5802, 0.2263, 0.606], ["O", 0.4671, 0.9743, 0.8275], ["O", 0.9031, 0.3764, 0.5991], ["Be", 0.5675, 0.4526, 0.8196], ["O", 0.8623, 0.6693, 0.6221], ["Be", 0.9736, 0.6114, 0.6133], ["O", 0.2868, 0.9242, 0.8832], ["Be", 0.8362, 0.2117, 0.7562], ["Be", 0.2298, 0.4355, 0.8998], ["Be", 0.613, 0.3992, 0.6519], ["O", 0.6829, 0.4139, 0.9435], ["O", 0.0176, 0.8013, 0.5449], ["O", 0.5488, 0.1779, 0.9514], ["O", 0.0364, 0.2329, 0.9395], ["Be", 0.3942, 0.8432, 0.7271], ["O", 0.991, 0.4366, 0.7011], ["Be", 0.9216, 0.6591, 0.8688], ["Be", 0.961, 0.2719, 0.6172], ["O", 0.8352, 0.6884, 0.5296], ["O", 0.4922, 0.9763, 0.9133], ["Be", 0.2889, 0.5064, 0.601], ["O", 0.8738, 0.553, 0.7706], ["Be", 0.0879, 0.1953, 0.753], ["Be", 0.4777, 0.6124, 0.8645], ["Be", 0.5162, 0.0794, 0.8029], ["O", 0.9988, 0.5746, 0.8455], ["Be", 0.5996, 0.643, 0.6199], ["Be", 0.4499, 0.4273, 0.7135], ["Be", 0.7676, 0.9337, 0.6816], ["O", 0.0504, 0.1983, 0.5943], ["Be", 0.5411, 0.771, 0.7691], ["Be", 0.1774, 0.6673, 0.636], ["Be", 0.2862, 0.5144, 0.6859], ["O", 0.7252, 0.9615, 0.7295], ["Be", 0.9682, 0.6798, 0.534], ["O", 0.5926, 0.4047, 0.5212], ["Be", 0.9954, 0.9161, 0.8839], ["O", 0.6409, 0.8691, 0.8764], ["Be", 0.39, 0.4021, 0.931], ["Be", 0.6719, 0.0956, 0.7381], ["O", 0.9777, 0.4044, 0.5182], ["Be", 0.9538, 0.3125, 0.6989], ["Be", 0.4685, 0.1655, 0.6796], ["O", 0.3558, 0.3955, 0.5958], ["O", 0.393, 0.3635, 0.7535], ["O", 0.0147, 0.9732, 0.6171], ["Be", 0.8747, 0.844, 0.8422], ["O", 0.5228, 0.3663, 0.9026], ["Be", 0.3883, 0.3336, 0.6365], ["O", 0.9075, 0.3871, 0.816], ["Be", 0.2364, 0.8015, 0.8703], ["O", 0.5731, 0.5931, 0.8991], ["O", 0.1835, 0.7086, 0.8999], ["O", 0.0987, 0.442, 0.9076], ["O", 0.5755, 0.7788, 0.9488], ["O", 0.0763, 0.5895, 0.6411], ["O", 0.1481, 0.0779, 0.738], ["Be", 0.7363, 0.9661, 0.5129], ["O", 0.6302, 0.7335, 0.8018], ["Be", 0.7172, 0.3898, 0.5288], ["O", 0.2308, 0.5117, 0.8562], ["O", 0.4689, 0.0072, 0.5378], ["Be", 0.0854, 0.6742, 0.9295], ["O", 0.6763, 0.3222, 0.6185], ["Be", 0.4121, 0.0821, 0.7362], ["Be", 0.696, 0.8144, 0.8342], ["Be", 0.1077, 0.5448, 0.5421], ["O", 0.6966, 0.9866, 0.9438], ["O", 0.2196, 0.7958, 0.8205], ["O", 0.5424, 0.8334, 0.7237], ["O", 0.6297, 0.6348, 0.5048], ["O", 0.173, 0.2863, 0.7239], ["Be", 0.41, 0.8152, 0.6422], ["O", 0.5731, 0.3851, 0.7011], ["O", 0.7731, 0.4825, 0.5572], ["O", 0.1724, 0.5326, 0.7136], ["Be", 0.1206, 0.0095, 0.6968], ["Be", 0.8016, 0.8921, 0.7629], ["Be", 0.8071, 0.3397, 0.9394], ["O", 0.8867, 0.3764, 0.9022], ["Be", 0.9075, 0.8732, 0.5489], ["O", 0.3025, 0.3311, 0.9053], ["O", 0.6429, 0.114, 0.7899], ["O", 0.517, 0.2275, 0.5587], ["O", 0.9303, 0.1556, 0.872], ["O", 0.4286, 0.1754, 0.8778], ["Be", 0.4528, 0.1089, 0.9209], ["O", 0.8661, 0.9436, 0.5096], ["O", 0.8649, 0.3665, 0.9843], ["Be", 0.0834, 0.8796, 0.6416], ["Be", 0.0089, 0.3517, 0.9166], ["Be", 0.6373, 0.6757, 0.9299], ["O", 0.8866, 0.8195, 0.979], ["O", 0.1156, 0.6372, 0.9765], ["Be", 0.9598, 0.8487, 0.7075], ["O", 0.2374, 0.7686, 0.5415], ["O", 0.7624, 0.1732, 0.7158], ["O", 0.541, 0.3167, 0.818], ["O", 0.7945, 0.2931, 0.5129], ["Be", 0.0466, 0.5578, 0.6871], ["Be", 0.8583, 0.7264, 0.9444], ["O", 0.3109, 0.0705, 0.9393], ["O", 0.826, 0.8724, 0.5876], ["Be", 0.2429, 0.0109, 0.7639], ["Be", 0.6761, 0.0088, 0.6286], ["O", 0.6088, 0.0861, 0.6013], ["Be", 0.7516, 0.0529, 0.8166], ["Be", 0.0954, 0.2183, 0.5484], ["O", 0.3402, 0.39, 0.6788], ["O", 0.0087, 0.8396, 0.8401], ["O", 0.4321, 0.1523, 0.7786], ["O", 0.866, 0.9021, 0.889], ["O", 0.2094, 0.273, 0.5372], ["Be", 0.7883, 0.1765, 0.8793], ["Be", 0.9718, 0.5109, 0.8029], ["Be", 0.8229, 0.1522, 0.6732], ["O", 0.6408, 0.9063, 0.6595], ["O", 0.7665, 0.4749, 0.7025], ["Be", 0.3215, 0.7192, 0.8113], ["Be", 0.5953, 0.9479, 0.7068], ["Be", 0.5939, 0.7487, 0.5366], ["O", 0.776, 0.9096, 0.811], ["Be", 0.5338, 0.1017, 0.5611], ["Be", 0.3509, 0.7798, 0.5631], ["O", 0.0725, 0.0019, 0.909], ["Be", 0.6901, 0.3827, 0.7243], ["O", 0.0695, 0.6805, 0.7735], ["Be", 0.9252, 0.2842, 0.5136], ["O", 0.0733, 0.2032, 0.8053], ["O", 0.6225, 0.5268, 0.6398], ["O", 0.7986, 0.0386, 0.648], ["O", 0.41, 0.745, 0.771], ["O", 0.7212, 0.0678, 0.8663], ["O", 0.8702, 0.8523, 0.6705], ["Be", 0.7736, 0.3943, 0.6003], ["Be", 0.3716, 0.6288, 0.7522], ["Be", 0.2805, 0.6206, 0.8908], ["O", 0.1533, 0.0949, 0.6614], ["Be", 0.3335, 0.9748, 0.8375], ["O", 0.7406, 0.2785, 0.8503], ["Be", 0.0083, 0.3327, 0.7896], ["O", 0.3803, 0.8682, 0.6001], ["O", 0.5091, 0.7168, 0.6455], ["O", 0.4581, 0.5164, 0.8303], ["O", 0.9222, 0.2326, 0.6622], ["O", 0.3468, 0.9641, 0.74], ["O", 0.3479, 0.1733, 0.703], ["Be", 0.9515, 0.1521, 0.8243], ["Be", 0.6224, 0.2938, 0.9307], ["Be", 0.2126, 0.1628, 0.698], ["Be", 0.0256, 0.1326, 0.906], ["Be", 0.6666, 0.1153, 0.9414], ["O", 0.6595, 0.8594, 0.5169], ["O", 0.3944, 0.3922, 0.9807], ["Be", 0.9163, 0.46, 0.5593], ["Be", 0.6007, 0.4713, 0.9117], ["Be", 0.7918, 0.4454, 0.7913], ["O", 0.4653, 0.7789, 0.5399], ["Be", 0.131, 0.7967, 0.5685], ["O", 0.9028, 0.8177, 0.7505], ["O", 0.54, 0.0746, 0.709], ["O", 0.0831, 0.6168, 0.4989], ["Be", 0.8864, 0.9367, 0.626], ["O", 0.672, 0.0709, 0.4941], ["O", 0.3165, 0.5297, 0.9274], ["Be", 0.6065, 0.7778, 0.6781], ["O", 0.8551, 0.1228, 0.7941], ["O", 0.3832, 0.381, 0.5096], ["Be", 0.3116, 0.3054, 0.7194], ["Be", 0.8431, 0.7131, 0.6698], ["Be", 0.0977, 0.5158, 0.8665], ["Be", 0.5363, 0.9463, 0.8668], ["Be", 0.4521, 0.2782, 0.7817], ["Be", 0.7268, 0.6066, 0.5439], ["O", 0.2809, 0.592, 0.7844], ["O", 0.0825, 0.4457, 0.779], ["Be", 0.7924, 0.7437, 0.5896], ["O", 0.0766, 0.8906, 0.6919], ["Be", 0.4919, 0.3326, 0.5346], ["O", 0.7531, 0.6461, 0.95], ["O", 0.7097, 0.6944, 0.683], ["O", 0.7353, 0.3328, 0.7681], ["Be", 0.1712, 0.1344, 0.8291], ["Be", 0.0712, 0.0924, 0.6231], ["Be", 0.1107, 0.4148, 0.7293], ["O", 0.2946, 0.5954, 0.64], ["O", 0.3538, 0.8715, 0.9704], ["Be", 0.6982, 0.5656, 0.678], ["Be", 0.3015, 0.2111, 0.8911], ["Be", 0.5975, 0.8937, 0.9272], ["Be", 0.673, 0.2601, 0.8077], ["O", 0.0102, 0.182, 0.5108], ["O", 0.7432, 0.2154, 0.9293], ["O", 0.2416, 0.0367, 0.811]]}, "definitions": "The barrier for holes is the channel's valence edge less the insulator's, and that for electrons is the insulator's conduction edge less the channel's. By our own rule, the glass's valence edge passes over one filled level for every 20 anions, which in oxides usually puts it 0.2 to 0.7 eV under the highest, and with nitrogen can put it further. Its conduction edge passes over up to as many empty levels that are spread over fewer than ten atoms.", "run_times": ["r²SCAN and HSE06 on the channel's crystal in our DFT code (8 atoms): 28 s on 16 vCPUs (AMD EPYC).", "melt, quench and vibrations of the glass with PET-MAD, 6 runs (152 atoms): 3,662 to 5,825 s each on 4 vCPUs (AMD EPYC).", "r²SCAN relaxation of the glass in our DFT code, 6 runs (152 atoms): 61 to 230 s each on 16 vCPUs (AMD EPYC, Intel Xeon).", "levels of the glass in our DFT code, once with HSE06 and twice with dielectric-dependent PBE0, 6 runs (152 atoms): 126 to 235 s each on 16 vCPUs (AMD EPYC, Intel Xeon).", "melt and quench of the insulator on the channel with PET-MAD, 10 runs (310 atoms): 820 to 2,294 s each on 16 vCPUs (AMD EPYC, Intel Xeon).", "r²SCAN relaxation of the stack in our DFT code, 10 runs (310 atoms): 160 to 337 s each on 16 vCPUs (AMD EPYC, Intel Xeon)."]}